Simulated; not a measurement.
{"material": "amorphous SiO₂/largely crystalline HfO₂ with an oxide layer of 75% Zr and 25% Sc", "family": "dipole layers between amorphous silica and largely crystalline hafnia", "design": {"dopant": "Zr", "codopant": "Sc", "share": 25}, "added_cations_1e14_per_cm2": {"Sc": 1.81, "Zr": 5.44}, "method": "Learned potentials made this structure. NEP89 quenched the two films, and PET-MAD relaxed them, and then, with every mass set to 25 u, melted the middle of the stack at 5000 K, held it at 3200 K for 4.5 ps, cooled it to 1400 K in 9 ps and then to 100 K, and relaxed it. r²SCAN at 500 eV (PAW, Γ point, dipole correction) then relaxed it for up to 12 steps, towards 0.12 eV/Å. Atoms tagged 0 stayed where the potentials put them, and those tagged 2 moved as one body. The undoped stacks' and crystalline oxides' values were calculated beforehand in the DFT code, with the same PAW files. A threshold shift is the vacuum step of a blank, which is the same stack with a layer of HfO₂, less this stack's.", "check_against_measurements": "This method missed its check: for six elements, differences between mean shifts were 0.32 V off, where 0.25 was allowed and predicting no change gives 0.44. That supports a large change's direction, and not its size. The other quantities are unchecked. Measured with Sc alone, in other stacks: −0.05 V for a whole film of its oxide, with fixed charge taken out (Adachi et al., ECS Transactions 11(4), 157, 2007). No measured shift was compared for Zr.", "limits": "There is no silicon channel, gate metal or fixed charge, and the layer was put at the interface by hand. The potentials have no explicit long-range electrostatics. PET-MAD's energies favour large dipoles more than r²SCAN's do, so it probably exaggerates differences between layers. The slab's free faces can set its gap. The melt's height is fixed by an assumed volume for each oxide, which the added thickness mostly repeats.", "note": "This is one small glass. Its step scatters from glass to glass by 0.6 to 1.2 V, depending on the layer, so only the mean of many is a prediction. A state's shares are as the DFT code divides it among the atoms, and another division would give other shares.", "zero_of_the_shifts": "The blank only adds HfO₂ to HfO₂, which should shift nothing, yet its vacuum step lies 0.26 ± 0.05 V from that of the stack with no layer, for an unknown cause. So the zero of these shifts is unsure by about that much, and those from the blank were mostly more negative than the measured ones. This layer's mean shift is negative from the blank and positive from the stack with no layer, so the calculation doesn't show which way it moves a threshold.", "threshold_shift_of_all_cells_V": {"mean": -0.095, "standard_error": 0.066, "cells": 127, "mean_from_the_stack_with_no_layer": 0.167}, "r2SCAN": {"vacuum_step_hafnia_less_silica_eV": -0.743, "slab_gap_eV": 3.795, "highest_filled_state_shares": {"O": 0.96, "Si": 0.0, "Hf": 0.04, "Zr": 0.0, "Sc": 0.0}, "lowest_empty_state_shares": {"O": 0.36, "Si": 0.02, "Hf": 0.24, "Zr": 0.23, "Sc": 0.16}, "threshold_shift_V": -1.115, "largest_force_left_eV_per_angstrom": 0.09, "dopants": {"Sc": {"effective_coordination_number": 3.95, "oxygen_bond_angstrom": 2.019, "share_of_its_oxygens_on_Si": 0.75, "share_of_its_oxygens_on_Hf": 0.5}, "Zr": {"effective_coordination_number": 5.15, "oxygen_bond_angstrom": 2.071, "share_of_its_oxygens_on_Si": 0.41, "share_of_its_oxygens_on_Hf": 0.69}}, "Si_O_Si_bridges": 38, "oxygens_on_one_Si": 20, "O_O_bonds": 0}, "structure_from_the_learned_potentials": {"cell_angstrom": [10.5, 10.5, 29.0], "elements": "O O Si O Si O O O O O Si Si O O O O O O O Si O O Si O O O O O Si O O O O Si O Si O Si O O Si O O O Si O O O Si O Si Si Si Si Si O O O O O O O O O Si Si Si Si O Si O Si Hf O O O Hf Hf O O O O O O Hf Hf O O O O O O O O O O O O O O O Hf Hf O O Hf Hf O O Hf Hf O O O Hf O O Hf Hf Hf O Hf O O O O O Hf O O Hf Hf O Hf O O O O Hf Hf O O Hf Hf Zr O O Zr O Zr Zr O O O Sc O O O O O O Zr O O Zr Sc O", "tags": "00010011011110000011101100110101000001010110010010111111110011111000000011221221212122212111122122222211211112222122112211212112221121111212111211111111111111111111111", "positions_angstrom": [[3.497, 2.172, 6.261], [4.709, 10.22, 8.588], [0.591, 2.062, 8.623], [7.427, 2.561, 9.356], [2.102, 1.363, 6.271], [1.678, 7.81, 5.163], [0.797, 2.138, 10.207], [5.507, 5.762, 12.814], [9.574, 1.588, 8.279], [8.616, 0.547, 10.532], [6.831, 4.001, 9.735], [9.037, 5.459, 11.521], [5.546, 3.92, 10.732], [1.025, 2.388, 5.606], [9.637, 4.157, 6.354], [4.038, 8.484, 5.815], [7.383, 0.137, 8.23], [5.687, 0.768, 6.421], [4.126, 8.743, 10.848], [4.722, 4.982, 11.642], [9.663, 4.396, 12.516], [10.448, 8.305, 8.896], [4.625, 0.994, 9.605], [7.905, 4.808, 10.602], [1.365, 6.654, 7.544], [8.922, 6.267, 7.975], [8.148, 7.968, 10.056], [2.23, 7.655, 9.82], [2.509, 8.99, 5.921], [10.124, 1.309, 12.648], [2.26, 10.498, 5.396], [3.094, 0.695, 10.218], [4.19, 7.248, 8.192], [8.236, 1.189, 9.098], [9.948, 6.637, 5.628], [6.011, 10.142, 7.562], [7.526, 5.428, 5.934], [3.831, 7.447, 9.81], [5.747, 3.474, 6.336], [3.653, 0.354, 12.578], [4.978, 2.168, 6.876], [8.359, 6.739, 12.344], [3.511, 4.118, 12.305], [4.911, 2.234, 8.519], [9.001, 5.64, 6.483], [7.584, 9.667, 15.097], [5.216, 6.1, 6.296], [1.629, 1.094, 7.82], [2.764, 3.95, 13.758], [0.963, 3.523, 7.983], [3.405, 9.062, 15.194], [9.366, 7.151, 9.268], [3.11, 9.94, 11.331], [0.895, 2.751, 18.128], [8.067, 8.19, 11.672], [4.234, 6.117, 10.581], [6.66, 8.706, 12.324], [1.531, 2.877, 13.429], [6.573, 4.87, 8.389], [2.074, 9.091, 7.474], [10.024, 6.198, 10.436], [5.608, 0.843, 10.882], [7.605, 0.898, 13.004], [2.191, 2.974, 19.134], [8.879, 0.434, 12.107], [6.244, 4.941, 6.782], [4.938, 7.596, 6.824], [1.471, 7.997, 8.469], [6.199, 8.6, 7.096], [1.042, 6.544, 5.945], [1.518, 5.007, 5.661], [0.704, 3.779, 6.381], [10.213, 10.0, 19.278], [5.674, 9.531, 18.788], [6.44, 6.535, 22.022], [9.94, 4.012, 21.832], [3.754, 2.814, 20.238], [8.19, 5.42, 22.314], [8.185, 9.299, 23.768], [5.608, 2.925, 19.312], [6.44, 4.011, 21.83], [5.493, 1.122, 14.664], [2.939, 6.535, 22.023], [1.578, 9.749, 11.824], [4.689, 5.421, 22.314], [1.188, 0.172, 22.3], [8.193, 6.86, 23.834], [1.855, 6.197, 17.474], [9.939, 1.292, 22.014], [10.414, 9.723, 14.933], [7.334, 8.093, 17.454], [2.185, 5.344, 14.264], [6.15, 6.982, 19.463], [4.687, 9.3, 23.771], [4.69, 6.859, 23.837], [10.453, 1.425, 18.359], [6.437, 9.263, 21.818], [4.688, 4.046, 23.783], [9.94, 6.538, 22.012], [4.687, 1.604, 23.828], [9.94, 9.266, 21.816], [6.44, 8.01, 23.404], [6.296, 4.946, 19.229], [3.516, 7.983, 19.111], [2.939, 9.261, 21.817], [8.842, 8.392, 15.966], [8.369, 5.054, 15.972], [4.624, 5.712, 17.956], [2.621, 0.078, 15.214], [1.188, 5.42, 22.312], [9.94, 8.008, 23.399], [1.19, 4.046, 23.784], [1.189, 1.604, 23.83], [3.935, 9.024, 16.726], [2.939, 8.009, 23.405], [2.938, 1.287, 22.012], [9.516, 9.771, 17.326], [0.531, 0.422, 16.412], [9.939, 2.754, 23.412], [6.439, 2.753, 23.41], [3.7, 3.299, 14.899], [7.558, 1.198, 15.295], [8.188, 4.046, 23.786], [2.221, 8.039, 14.754], [2.938, 4.011, 21.829], [7.253, 4.723, 17.51], [8.236, 5.377, 20.027], [4.688, 0.171, 22.298], [1.184, 6.859, 23.834], [6.439, 1.287, 22.016], [9.933, 3.098, 14.025], [3.187, 9.95, 18.916], [8.189, 1.604, 23.832], [2.952, 6.122, 19.127], [1.461, 10.456, 20.17], [4.405, 0.79, 20.202], [9.415, 8.023, 19.399], [1.188, 9.299, 23.77], [9.937, 5.855, 19.05], [8.189, 0.174, 22.299], [9.597, 1.597, 15.435], [7.676, 6.698, 15.074], [7.404, 8.484, 19.459], [2.939, 2.753, 23.408], [1.068, 6.208, 15.654], [4.131, 1.068, 17.756], [9.2, 9.281, 12.254], [6.03, 7.244, 14.015], [1.499, 9.784, 17.822], [3.804, 1.59, 15.869], [5.25, 7.597, 17.514], [6.94, 1.393, 17.134], [8.091, 0.003, 19.865], [4.666, 8.993, 14.094], [0.631, 8.694, 13.54], [10.328, 4.522, 15.362], [5.081, 6.918, 15.624], [9.616, 6.459, 17.044], [4.368, 4.916, 20.237], [7.983, 3.398, 14.779], [10.194, 7.298, 14.617], [6.211, 0.975, 18.891], [1.165, 5.77, 20.11], [10.456, 4.058, 18.201], [5.635, 0.056, 12.849], [1.506, 1.522, 11.84], [1.65, 2.224, 16.708]]}, "structure_after_r2SCAN": {"cell_angstrom": [10.5, 10.5, 29.0], "elements": "O O Si O Si O O O O O Si Si O O O O O O O Si O O Si O O O O O Si O O O O Si O Si O Si O O Si O O O Si O O O Si O Si Si Si Si Si O O O O O O O O O Si Si Si Si O Si O Si Hf O O O Hf Hf O O O O O O Hf Hf O O O O O O O O O O O O O O O Hf Hf O O Hf Hf O O Hf Hf O O O Hf O O Hf Hf Hf O Hf O O O O O Hf O O Hf Hf O Hf O O O O Hf Hf O O Hf Hf Zr O O Zr O Zr Zr O O O Sc O O O O O O Zr O O Zr Sc O", "tags": "00010011011110000011101100110101000001010110010010111111110011111000000011221221212122212111122122222211211112222122112211212112221121111212111211111111111111111111111", "positions_angstrom": [[3.497, 2.172, 6.261], [4.709, 10.22, 8.588], [0.591, 2.062, 8.623], [7.435, 2.552, 9.318], [2.102, 1.363, 6.271], [1.678, 7.81, 5.163], [0.84, 2.148, 10.191], [5.573, 5.712, 12.725], [9.574, 1.588, 8.279], [8.668, 0.506, 10.485], [6.891, 3.996, 9.708], [9.118, 5.416, 11.482], [5.622, 3.892, 10.688], [1.025, 2.388, 5.606], [9.637, 4.157, 6.354], [4.038, 8.484, 5.815], [7.383, 0.137, 8.23], [5.687, 0.768, 6.421], [4.206, 8.688, 10.795], [4.768, 4.932, 11.574], [9.773, 4.35, 12.444], [10.448, 8.305, 8.896], [4.676, 0.998, 9.599], [8.002, 4.771, 10.542], [1.365, 6.654, 7.544], [8.922, 6.267, 7.975], [8.149, 7.921, 9.997], [2.238, 7.63, 9.811], [2.509, 8.99, 5.921], [10.284, 1.205, 12.536], [2.26, 10.498, 5.396], [3.157, 0.687, 10.225], [4.19, 7.248, 8.192], [8.236, 1.189, 9.098], [9.948, 6.637, 5.628], [6.011, 10.142, 7.562], [7.526, 5.428, 5.934], [3.835, 7.4, 9.795], [5.747, 3.474, 6.336], [3.772, 0.297, 12.557], [4.978, 2.168, 6.876], [8.391, 6.689, 12.283], [3.599, 3.988, 12.178], [4.911, 2.234, 8.519], [9.001, 5.64, 6.483], [7.793, 9.536, 14.965], [5.216, 6.1, 6.296], [1.629, 1.094, 7.82], [2.909, 3.846, 13.654], [0.963, 3.523, 7.983], [3.641, 8.964, 15.114], [9.39, 7.135, 9.252], [3.234, 9.896, 11.308], [1.206, 2.598, 17.939], [8.152, 8.151, 11.603], [4.216, 6.053, 10.536], [6.764, 8.687, 12.242], [1.682, 2.771, 13.353], [6.573, 4.87, 8.389], [2.074, 9.091, 7.474], [10.086, 6.203, 10.414], [5.686, 0.833, 10.843], [7.769, 0.813, 12.942], [2.512, 2.92, 18.896], [9.024, 0.342, 12.033], [6.244, 4.941, 6.782], [4.938, 7.596, 6.824], [1.471, 7.997, 8.469], [6.199, 8.6, 7.096], [1.042, 6.544, 5.945], [1.518, 5.007, 5.661], [0.704, 3.779, 6.381], [10.668, 9.762, 19.056], [6.134, 9.358, 18.612], [6.943, 6.281, 21.738], [10.443, 3.758, 21.548], [4.157, 2.555, 19.875], [8.692, 5.165, 22.03], [8.688, 9.044, 23.484], [6.065, 2.695, 19.098], [6.942, 3.756, 21.546], [5.699, 1.045, 14.622], [3.442, 6.28, 21.74], [1.704, 9.676, 11.756], [5.192, 5.166, 22.03], [1.691, -0.082, 22.016], [8.695, 6.606, 23.55], [2.091, 6.036, 17.341], [10.441, 1.037, 21.73], [10.623, 9.61, 14.724], [7.686, 7.88, 17.285], [2.37, 5.27, 14.105], [6.509, 6.763, 19.245], [5.19, 9.045, 23.488], [5.192, 6.605, 23.553], [10.828, 1.234, 18.217], [6.939, 9.008, 21.534], [5.19, 3.792, 23.499], [10.442, 6.283, 21.728], [5.19, 1.35, 23.545], [10.442, 9.011, 21.532], [6.943, 7.755, 23.121], [6.729, 4.722, 19.033], [3.912, 7.77, 18.832], [3.442, 9.006, 21.534], [9.088, 8.268, 15.77], [8.622, 4.943, 15.775], [4.995, 5.54, 17.684], [2.835, -0.036, 15.12], [1.691, 5.166, 22.029], [10.442, 7.753, 23.115], [1.693, 3.792, 23.501], [1.691, 1.349, 23.547], [4.287, 9.019, 16.614], [3.442, 7.754, 23.121], [3.441, 1.032, 21.729], [9.842, 9.586, 17.146], [0.801, 0.262, 16.215], [10.442, 2.499, 23.128], [6.941, 2.498, 23.126], [3.89, 3.226, 14.764], [7.783, 1.074, 15.219], [8.69, 3.791, 23.502], [2.44, 7.944, 14.713], [3.44, 3.756, 21.545], [7.583, 4.477, 17.302], [8.671, 5.205, 19.778], [5.19, -0.084, 22.014], [1.687, 6.604, 23.55], [6.941, 1.033, 21.732], [10.092, 2.962, 13.893], [3.57, 9.775, 18.652], [8.691, 1.349, 23.549], [3.368, 5.893, 18.875], [1.944, 10.262, 19.908], [4.902, 0.554, 19.963], [9.832, 7.802, 19.167], [1.69, 9.044, 23.487], [10.396, 5.694, 18.828], [8.691, -0.081, 22.015], [9.821, 1.447, 15.306], [7.86, 6.587, 14.934], [7.809, 8.22, 19.297], [3.442, 2.498, 23.124], [1.272, 6.093, 15.526], [4.208, 1.088, 17.685], [9.331, 9.194, 12.139], [6.219, 7.179, 13.876], [1.811, 9.561, 17.604], [3.971, 1.532, 15.782], [5.596, 7.464, 17.356], [7.314, 1.147, 17.089], [8.567, -0.234, 19.705], [4.852, 8.934, 13.971], [0.881, 8.544, 13.4], [10.56, 4.378, 15.191], [5.23, 6.896, 15.458], [9.923, 6.299, 16.826], [4.807, 4.666, 19.95], [8.183, 3.25, 14.65], [10.405, 7.155, 14.412], [6.782, 0.752, 18.908], [1.611, 5.536, 19.888], [10.736, 3.877, 17.978], [5.775, 0.032, 12.812], [1.655, 1.474, 11.75], [1.881, 2.1, 16.483]]}, "run_times": ["melt and quench of 2 cells with the learned potential PET-MAD, 64 runs (167 atoms): 2,352 to 5,204 s each on 4 vCPUs (AMD EPYC, Intel Xeon).", "r²SCAN relaxation, 128 runs (167 atoms): 99 to 1,208 s each on 16 vCPUs (AMD EPYC, Intel Xeon).", "HSE06 single point, 4 runs (167 atoms): 460 to 646 s each on 16 vCPUs (AMD EPYC)."]}